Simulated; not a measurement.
{"formula": "PdGeF6", "space_group": "P-31c", "property": "altermagnetism and spin splitting", "method": {"name": "r²SCAN", "program": "dft", "known_error": "Its classing of a given order agreed with a second analysis for all 137 antiferromagnets in our tests, so it is as sure as the calculated order and structure."}, "notes": ["The remaining notes are on the crystal's structure and ground state.", "r²SCAN can choose the wrong magnetic order, or give one to a crystal that really has none."], "caution": "The crystal's structure or ground state is in some doubt; see the notes after the results.", "values": {"is_altermagnet": false, "largest_spin_moment_within_a_sphere_μB": 1.48}, "structure": {"cell": {"a": 4.915, "c": 9.289}, "sites": [["Pd", "2c", "1/3", "2/3", 0.25], ["Ge", "2b", 0, 0, 0], ["F", "12i", 0.0129, 0.3063, 0.6121]], "relaxed_in": "r²SCAN", "starting_structure": "a calculated one from the Alexandria database"}, "ground_state": {"method": "r²SCAN", "program": "dft", "energy_above_hull_meV_per_atom": 10, "magnetic_order": "antiferromagnetic"}, "notes_on_the_results": {"notes": ["In the calculated order, spins are parallel out to 4.91 Å, and opposed in all of the Pd–Pd pairs at 5.44 Å and in all at 7.33 Å. The real crystal's pattern can be another.", "It isn't an altermagnet, since an inversion takes one spin's atoms to the other's, which makes the two spins' bands the same at every k-point. None of the orders that were searched is one.", "The remaining notes are on the crystal's structure and ground state.", "The crystal lies 10 meV per atom above another structure of this formula, one from Alexandria in space group R-3.", "Without a U, the gap in r²SCAN of a compound with moments on an open d shell can be several times too narrow."]}}